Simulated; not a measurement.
{"formula": "VN", "space_group": "Fm-3m", "property": "the elastic constants, and the bulk, shear and Young's moduli, in a hybrid", "method": {"name": "small strains in a hybrid, starting from the crystal as relaxed in PBE0", "program": "dft", "run_in": "PBE0", "as_run": ["The DFT code strained the relaxed crystal in PBE0. Its stresses aren't corrected for its coarse k-mesh, since r²SCAN may not hold this insulator's state."], "in_general": "The crystal is strained slightly along each independent direction, in the hybrid that relaxed it and its own magnetic order. Each cell's atoms are relaxed on a coarse k-mesh, and r²SCAN's change of stress on a fine one corrects for that, except in a magnetic or correlated insulator, or where a strain nearly closes r²SCAN's gap. The moduli are Hill's means at 0 K. The DFT code relaxes the crystal and each strained cell's atoms, and gives the stresses. Our own scripts combine them and fit the constants."}, "notes": ["The DFT code strained the relaxed crystal in PBE0. Its stresses aren't corrected for its coarse k-mesh, since r²SCAN may not hold this insulator's state."], "structure": {"cell": {"a": 4.183}, "sites": [["V", "4a", 0, 0, 0], ["N", "4b", 0.5, 0.5, 0.5]], "relaxed_in": "PBE0", "starting_structure": "a measured one from the Crystallography Open Database"}, "values": {"bulk_modulus_in_GPa": 269, "shear_modulus_in_GPa": 198, "Young's_modulus_in_GPa": 476}, "notes_on_the_results": {"notes": ["Elastic constants in GPa (atoms relaxed under strains of about 1%, averaged over magnetic domains): C₁₁ = 646, C₁₂ = 80.5, C₄₄ = 155.", "A polycrystal, by Hill's mean: bulk modulus 269 GPa, shear modulus 198 GPa, Young's modulus 476 GPa, Poisson's ratio 0.20."]}, "run_times": {"this_calculation": ["PBE0 relaxation in a fixed cell for the elastic constants, 5 runs (8 atoms, 147 k-points, spin-polarised): from 93 s (3 steps) to 4.3 h (5 steps) on 16 vCPUs, summing to 4.5 h."]}}